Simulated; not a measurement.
{"formula": "Y8Rh3Pt2", "space_group": "Cmmm", "property": "Bader charges", "method": {"name": "r²SCAN, with Bader's analysis of the density", "program": "our DFT code", "known_error": "In our tests on over 100 crystals, our DFT code's and VASP's mean charges of an element differed by 0.01 e in the median, and by about 0.3 e at most, in perchlorates, where our DFT code's match a calculation with all the electrons."}, "notes": ["Sites are numbered by element in the order of the structure's list, and are given only where an element's atoms differ by 0.05 e or more.", "A Bader charge is not an oxidation state: in a salt it's usually smaller, and in an alloy it also counts how the atoms share the space.", "Our own script averages the atoms' charges, and gives any maximum of the density on a bond between two like atoms of a non-metal or metalloid to those atoms.", "Electrons between the atoms, as in an electride, count as an atom's unless the density has a maximum there.", "The values leave out spin–orbit coupling."], "structure": {"cell": {"a": 9.776, "b": 13.674, "c": 4.799}, "sites": [["Y", "4i", 0, 0.1225, 0], ["Y", "4i", 0, 0.3761, 0], ["Y", "8q", 0.2492, 0.377, 0.5], ["Rh", "2c", 0.5, 0, 0.5], ["Rh", "4g", 0.2517, 0, 0], ["Pt", "4j", 0, 0.2488, 0.5]], "relaxed_in": "r²SCAN", "starting_structure": "a calculated one from the Alexandria database"}, "values": {"mean_charges_e": {"Y": 1.53, "Rh": -2.22, "Pt": -2.77}, "charges_of_unlike_sites_e": {"Y1": 1.5, "Y2": 1.55, "Y3": 1.53, "Rh1": -1.66, "Rh2": -2.5}, "mean_basin_volumes_Å3": {"Y": 17.6, "Rh": 32.6, "Pt": 40.9}}, "ground_state": {"method": "r²SCAN", "program": "our DFT code", "energy_above_hull_meV_per_atom": 55, "magnetic_order": "none"}, "run_times": {"this_property": ["Our DFT code, r²SCAN single point with Bader charges (13 atoms, 288 k-points): 11 s on 16 vCPUs (AMD EPYC)."]}}